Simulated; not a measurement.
{"formula": "Rb2TeI6", "space_group": "Fm-3m", "property": "relaxed structure and ground state", "method": {"name": "rVV10", "program": "VASP 6.6.1", "in_general": "The crystal is relaxed with density functional theory in VASP, a plane-wave PAW code, using rVV10, a nonlocal van der Waals functional, with spin. DFT starts from a learned potential's guess (PET-MAD or PET-OMat) where that lies near the starting structure, and from the starting structure too where the guess goes far. A few collinear magnetic orders are tried wherever a moment survives, and the relaxation keeps the starting symmetry unless such an order lowers it. All this is at 0 K, for perfectly ordered crystals, without zero-point energy, spin–orbit coupling or a Hubbard U. VASP gives the energies, forces and stresses, and our own optimiser moves the atoms and the cell, with the stress corrected for the finite cutoff.", "caveats": ["Spin–orbit coupling, which is left out, may narrow this gap. In our tests on 207 iodides, pooled over methods from PBE and r²SCAN to hybrids and G₀W₀, it took 0.2 eV off the gap in the median, and up to 0.5."]}, "values": {"volume_Å3_per_atom": 43.88, "density_g_per_cm3": 4.46, "formation_energy_eV_per_atom": -0.762, "band_gap_eV": 0.89, "least_direct_gap_eV": 1.29, "magnetic_order": "none"}, "structure": {"cell": {"a": 11.647}, "sites": [["Rb", "8c", 0.25, 0.25, 0.25], ["Te", "4a", 0, 0, 0], ["I", "24e", 0.2565, 0, 0]], "relaxed_in": "rVV10", "starting_structure": "a calculated one from the Materials Cloud three-dimensional crystals database, as copied in the data set Massive Atomic Diversity", "before_relaxation": {"space_group": "Fm-3m", "cell": {"a": 11.494}, "sites": [["Rb", "8c", 0.25, 0.25, 0.25], ["Te", "4a", 0, 0, 0], ["I", "24e", 0.2546, 0, 0]]}}, "notes_on_the_results": {"notes": ["Relaxed Rb₂TeI₆: space group Fm-3m, 9 atoms in the primitive cell, 43.88 Å³ per atom, 4.46 g/cm³", "Neighbours: Rb has 12 I at 4.12 Å [RbI₁₂ cuboctahedron]. Te has 6 I at 2.99 Å [TeI₆ octahedron]. I has 1 Te at 2.99 Å and 4 Rb at 4.12 Å.", "Formation energy: −0.762 eV per atom, from bcc Rb (space group Im-3m), trigonal Te (space group P3_121) and solid I₂ (space group Cmce).", "Magnetism: no moments survive from a start with parallel spins.", "Band gap (rVV10): 0.89 eV, indirect, from Γ to L. The least direct gap is 1.29 eV, at L. Spin–orbit coupling, which is left out, may narrow this gap. In our tests on 207 iodides, pooled over methods from PBE and r²SCAN to hybrids and G₀W₀, it took 0.2 eV off the gap in the median, and up to 0.5."]}, "run_times": {"this_calculation": ["VASP, rVV10 single point (9 atoms, 16 k-points, spin-polarised, light settings): 64 s on 16 vCPUs (AMD EPYC).", "The learned potential PET-OMat, finite-difference Hessian to precondition DFT's relaxation, 2 runs (9 atoms): 10 to 11 s each on 4 vCPUs (AMD EPYC).", "VASP, rVV10 relaxation, 2 runs (9 atoms): 2.0 min (4×4×4 k-mesh, 3 steps) and 3.5 min (16 k-points, 5 steps) on 16 vCPUs (AMD EPYC).", "VASP, rVV10 single point with band energies (9 atoms, 4×4×4 k-mesh, bands at 52 k-points): 97 s on 16 vCPUs (Intel Xeon).", "Together these used 2.2 vCPU-hours."]}}